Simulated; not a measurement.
{"formula": "Ba2MgAlSi2", "space_group": "Ibam", "property": "plasma frequency and Fermi velocity", "method": {"name": "r²SCAN", "program": "The DFT code and BoltzTraP2 26.3.1", "known_error": "In our tests on 28 metals, its plasma frequencies missed the measured ones by 13% in the median and were mostly too high, most of all in the magnets Fe and FeSn, at 1.7 and 2.6 times the measured."}, "notes": ["BoltzTraP2 interpolated the bands from 1805 irreducible k-points. The sums over the Fermi surface are at 300 K, without spin–orbit coupling. The plasma frequency is Drude's, unscreened. All electrons are taken to have one mean free path λ, which isn't calculated. Correlations that make electrons heavier are left out.", "These are the figures of the magnetic order that is given, and can change much with that order."], "caution": "The crystal's structure or ground state is in some doubt; see the notes after the results.", "values": {"plasma_frequency_eV": 2.25, "rms_fermi_velocity_1e5_m_per_s": 2.94, "resistivity_times_mean_free_path_1e-16_ohm_m2": 33.5, "lowest_plasma_frequency_eV": 1.82, "highest_plasma_frequency_eV": 2.44, "resistivity_times_mean_free_path_along_best_axis_1e-16_ohm_m2": 28.3, "resistivity_times_mean_free_path_along_worst_axis_1e-16_ohm_m2": 45.9, "spin_polarisation_of_current_percent": 16}, "structure": {"cell": {"a": 6.399, "b": 15.868, "c": 6.393}, "sites": [["Ba", "8j", 0.2501, 0.1694, 0], ["Mg", "4a", 0, 0, 0.25], ["Al", "4b", 0.5, 0, 0.25], ["Si", "8j", 0.2342, 0.4071, 0]], "relaxed_in": "r²SCAN", "starting_structure": "a calculated one from the Alexandria database"}, "ground_state": {"method": "r²SCAN", "program": "dft", "energy_above_hull_meV_per_atom": 63, "magnetic_order": "ferromagnetic", "kind_of_order_is_decided_in_this_method": false}, "notes_on_the_results": {"notes": ["The plasma frequency is 2.44 eV along c, 2.44 along a and 1.82 along b, with a root mean square of 2.25.", "The resistivity times λ is 28.3 × 10⁻¹⁶ Ω m² along c, 30.8 along a and 45.9 along b, with a harmonic mean of 33.5.", "The mean plasma frequency is 1.72 eV for the majority spin and 1.46 eV for the minority spin, which add in squares. In these sums the two spins have 0.52 and 0.09 states per eV and atom, with root-mean-square velocities of 2.43 and 4.96 × 10⁵ m/s. With one relaxation time, the current's spin polarisation is 16%, in favour of the majority spin.", "The remaining notes are on the crystal's structure and ground state.", "The magnetic order is undecided, since the lowest states are too close to rank with confidence. DFT often gives a metal weak moments that the real one lacks, so this one's may not be real."]}, "run_times": {"this_property": ["r²SCAN single point with band energies, 8 runs (12 atoms, 256 k-points, spin-polarised): from 16 s (bands at 40 k-points) to 61 s (bands at 902 k-points) on 16 vCPUs (AMD EPYC), summing to 5.9 min.", "BoltzTraP2, band interpolation and Boltzmann transport, 4 runs (12 atoms, 9 bands): from 3 s (40 irreducible k-points) to 15 s (1,805 irreducible k-points) on 4 vCPUs (Intel Xeon), summing to 28 s.", "Together these used 96 vCPU-minutes."]}}